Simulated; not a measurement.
{"formula": "CsPbBr3", "space_group": "Pnma", "property": "the electronic and static permittivities, Born charges and optical vibrations at Γ", "method": {"name": "the dielectric response, starting from the crystal as relaxed in HSE06+D3", "program": "our DFT code", "run_in": "HSE06+D3", "by_quantity": ["birefringence: HSE06+D3, of the electrons alone, at long wavelengths; in size", "refractive index: HSE06+D3, of the electrons alone, at long wavelengths"], "in_general": "Perturbation theory gives the electronic permittivity and, except in most magnets, the Born charges. Where it can't take the ground state's functional, another stands in. Harmonic vibrations give the ions' part. Against measurements, r²SCAN's electronic permittivity was typically 5% off (HSE06's 2%), at worst 31% high or 66% low, and the top frequency 3%. Across 120 crystals, r²SCAN's static permittivity was typically 4% off below 20, and 21% above. Our DFT code gives the electrons' response and force constants. A repeat uses VASP. Our own scripts take slopes where runs give only forces or Berry phases, impose symmetry and sum rules, find the modes, and apply Gonze and Lee's formulas.", "caveats": ["Our DFT code calculated the response to a field and the vibrations at Γ by perturbation theory in HSE06+D3, for the relaxed crystal. The force constants come from a coarser k-mesh than usual, and are corrected by the change that r²SCAN shows between the two. The field's k-mesh was a little too coarse. So the response is corrected by two thirds of the change that r²SCAN shows from that mesh to a converged one, since HSE06's electronic permittivity changed by about that share in our tests."]}, "structure": {"cell": {"a": 8.362, "b": 11.672, "c": 7.901}, "sites": [["Cs", "4c", 0.0714, 0.25, 0.4778], ["Pb", "4a", 0, 0, 0], ["Br", "4c", 0.4939, 0.25, 0.5755], ["Br", "8d", 0.1948, 0.5385, 0.6884]], "relaxed_in": "HSE06+D3", "starting_structure": "a measured one from the Crystallography Open Database"}, "values": {"electronic_permittivity": 4.0, "static_permittivity": 17.6, "refractive_index": 2.001, "birefringence": 0.052, "lowest_optical_vibration_at_Γ_in_cm⁻¹": 22, "highest_vibration_at_Γ_without_the_longitudinal_shift_in_cm⁻¹": 158, "highest_vibration_at_Γ_with_the_longitudinal_shift_in_cm⁻¹": 158}, "notes_on_the_results": {"notes": ["Our DFT code calculated the response to a field and the vibrations at Γ by perturbation theory in HSE06+D3, for the relaxed crystal. The force constants come from a coarser k-mesh than usual, and are corrected by the change that r²SCAN shows between the two. The field's k-mesh was a little too coarse. So the response is corrected by two thirds of the change that r²SCAN shows from that mesh to a converged one, since HSE06's electronic permittivity changed by about that share in our tests. Uncorrected, its mean is 3.91.", "Electronic permittivity ε∞, with the ions held: 4.02 along a, 4.10 along b and 3.89 along c, with a mean of 4.00. Well below the gap and above the vibrations, the mean gives a refractive index of 2.001, and the birefringence is 0.052.", "Born charges in e, as means over directions: Cs +1.29, Pb +3.95, Br1 −1.77 (principal values −3.77, −0.84 and −0.70), Br2 −1.73 (principal values −3.60, −0.82 and −0.78).", "Static permittivity, with the ions free and the cell held: 18.5 along a, 18.0 along b and 16.2 along c, with a mean of 17.6. Of the 13.6 that the ions add to the mean, 2.69 comes from the vibration at 78 cm⁻¹ (kinetic energy 82% Br and 17% Pb), 2.13 from that at 79 cm⁻¹ (82% Br and 17% Pb) and 1.60 from that at 72 cm⁻¹ (48% Br, 30% Cs and 22% Pb). The lowest vibration that adds 0.1 or more is at 27 cm⁻¹ (68% Pb and 32% Br), and adds 0.28. The polar vibrations' mean frequency, weighted by what each adds and taken over inverse squares, is 61 cm⁻¹.", "Optical vibrations at Γ, without the longitudinal shift, run from 22 to 158 cm⁻¹, and number 57. The lowest one's kinetic energy is 49% Pb, 41% Br and 11% Cs, and the highest one's 100% Br. With the field that a long polar wave brings, the polar vibrations reach 154 cm⁻¹ at most, so the highest frequency is still the 158 of one that isn't polar."]}, "run_times": {"this_calculation": ["Our DFT code, HSE06+D3 DFPT Γ-point phonons with their ground state (20 atoms, 8 k-points): 51 min on 32 vCPUs (Intel Xeon).", "Our DFT code, r²SCAN DFPT Γ-point phonons with their ground state, 2 runs (20 atoms): 4.3 min (24 k-points) and 5.2 min (8 k-points) on 16 vCPUs.", "Our DFT code, HSE06 single point (20 atoms, 8 k-points): 2.5 min on 16 vCPUs (Intel Xeon).", "Our DFT code, HSE06 DFPT permittivity and Born charges with their ground state (20 atoms, 8 k-points): 15 min on 32 vCPUs (AMD EPYC).", "Our DFT code, r²SCAN DFPT permittivity and Born charges with their ground state, 2 runs (20 atoms): 73 s (8 k-points) and 4.6 min (24 k-points, 480-point k-mesh for the field's response in a reduced basis) on 16 vCPUs (AMD EPYC).", "Together these used 40 vCPU-hours."]}}